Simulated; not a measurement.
{"formula": "Na2BeB2O5", "space_group": "C2/c", "property": "point defect", "of": {"defect": "Al on Be's site"}, "method": {"name": "HSE06 supercell at one k-point, with the atoms held where r²SCAN left them after a search in PBEsol, and corrected for its size", "program": "VASP 6.6.1, with our DFT code for the band gap and the permittivities, and pydefect 0.10.1 for the correction"}, "notes": ["Charges from +1 to −1 were calculated, in a supercell of 80 atoms whose images lie 9.7 Å apart. There, at one mean-value k-point, away from Γ, VASP relaxed eleven defect structures with PBEsol, and then, with r²SCAN, the best at each charge that the defect held. A relaxation stops, often at its first step in the second functional, once it is predicted to gain under 4 meV more in the first or 8 meV in the second, and that gain is counted. One that runs out of steps may have up to 50 meV left. The size correction (after Kumagai and Oba) uses a static permittivity of 4.6 to 6.1 by axis.", "Only the nearest neighbours are listed, so longer bonds may be left out.", "The remaining notes are on the crystal's structure and ground state.", "The gap in r²SCAN is typically 20 to 30% too narrow, by our tests."], "caution": "Some of these results are doubtful; see the notes after them.", "values": {"host_band_gap_eV": 6.76, "stable_charges": [1, 0, -1], "transition_levels": [{"charges": "+1/0", "above_valence_band_eV": 6.0, "below_conduction_band_eV": 0.76}, {"charges": "0/-1", "above_valence_band_eV": 6.19, "below_conduction_band_eV": 0.57}]}, "structure": {"cell": {"a": 5.782, "b": 8.143, "c": 8.868, "beta": 100.28}, "sites": [["Na", "8f", 0.0148, 0.1948, 0.0749], ["Be", "4e", 0, 0.7904, 0.25], ["B", "8f", 0.1652, 0.4928, 0.6768], ["O", "4e", 0, 0.4267, 0.25], ["O", "8f", 0.1559, 0.3277, 0.6588], ["O", "8f", 0.1697, 0.0888, 0.8722]], "relaxed_in": "r²SCAN", "starting_structure": "a measured one from the Crystallography Open Database"}, "ground_state": {"method": "r²SCAN", "program": "our DFT code", "energy_above_hull_meV_per_atom": 0, "magnetic_order": "none"}, "notes_on_the_results": {"notes": ["VASP then ran HSE06 on three of the defect's structures and on the perfect cell, with the atoms held. Those are the states that were stable in r²SCAN or might become so, and the hybrid hasn't tested any other charge. The valence-band top is the perfect cell's highest level, moved by r²SCAN's step from its k-point to the true top, and the gap of 6.8 eV is HSE06's by our DFT code.", "As the Fermi level rises through the gap, the defect's charge goes from +1 to 0, then −1. (+1/0) lies 6.00 eV above the valence-band top and 0.76 eV below the conduction-band bottom. (0/−1) lies 6.19 eV above the valence-band top and 0.57 eV below the conduction-band bottom.", "Counting from the valence-band top, the study from r²SCAN's energies, in the same gap, has (+1/0) at 5.89 eV; (0/−1) at 6.19 eV.", "At a charge of +1, it has 4 O at 1.73 Å, where Be had 4 O at 1.64 Å. At a charge of 0, with one unpaired electron and 55% of the atoms' spin on one B and one O, it has 4 O at 1.76 to 1.81 Å, where Be had 4 O at 1.64 Å. At a charge of −1, it has 4 O at 1.82 to 1.90 Å and 1 B at 2.13 Å, where Be had 4 O at 1.64 Å, and lies 0.4 Å off the site.", "The charge 0 is stable by only 0.10 eV, which is within this method's error, so it may not be stable at all. HSE06 often makes so wide a gap too narrow, by a few tenths of an eV or, in the widest, by over 2 eV, so levels may lie further from one edge or both than is given, and one just inside the true gap may be missed."], "on_the_method": {"known_error": "Twenty donors' levels were 0.13 eV from measured ones on average, but the eight deeper than 0.1 eV were 0.3 off and the worst 1.2."}}, "run_times": {"this_property": ["Our DFT code, r²SCAN single point (20 atoms, 42 k-points): 16 s on 4 vCPUs (Intel Xeon).", "Our DFT code, HSE06 single point with band energies (20 atoms, 30 k-points, bands at 2 k-points): 78 s on 16 vCPUs (Intel Xeon).", "Our DFT code, r²SCAN single point with band energies (20 atoms, 108 k-points, bands at 4 k-points): 22 s on 4 vCPUs (Intel Xeon).", "Our DFT code, r²SCAN DFPT Γ-point phonons, permittivity and Born charges with their ground state (20 atoms, 42 k-points, further k-points of its own for the field's response): 41 s on 16 vCPUs (Intel Xeon).", "pydefect, finite-size charge corrections, 12 runs: 2 s each on 4 vCPUs (AMD EPYC), summing to 24 s.", "Its runs, timed or not, include those on the perfect crystal, and the semilocal search for the defect's structures."]}}